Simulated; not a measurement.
{"formula": "AlF3", "space_group": "R-3c", "property": "a dopant's or impurity's charge states, levels and formation energy", "of": {"defect": "Rh on Al's site"}, "series": ["Guests on Al's site in AlF3 (R-3c)", "Rh on Al's site in different crystals"], "results": {"r²SCAN": {"method": {"name": "r²SCAN supercell at one k-point, searched from several starting structures in PBEsol, corrected for its size, and set against HSE06's band edges", "program": "VASP 6.6.1 for the supercells and the alignment of the band edges, and our DFT code for the host's permittivities, gap in HSE06 and competing phases, with our own scripts for the search, the relaxations and the size correction", "known_error": "As it's run here, against 33 measured levels of 4d and 5d metals on a site (21 in Si or Ge), this method was 0.18 eV off on average, or 14% of the gap (35% at worst), and mostly too high, where guessing mid-gap is 26% off. Any that it didn't find in the gap (5) count as at its edge. That passed our mark. The tests of the method as it's run here weren't blind: the calculation, and our rules for which values count, were refined after results on those cases had been seen, though nothing was fitted to them. Formation energies were checked only for 8 interstitial 3d metals in Si, and were 0.43 eV (16%) from measured ones on average, and mostly too low.", "formation_energies": "They are VASP's, and aren't shifted to our DFT code's, since no repeat in that code gave one. Only one of the host's elements is set by our DFT code's formation energy of the host. VASP's PAW files here are lighter, and on 247 binary compounds such files' formation energies differed from our DFT code's by 2% on average, but by up to 0.6 eV an ion in oxides."}, "values": {"stable_charges": null, "transition_levels": null, "formation_energy_with_fermi_level_at_valence_band_top_eV": null, "formation_energy_with_fermi_level_in_mid_gap_eV": null}}, "HSE06": {"method": {"name": "HSE06 supercell at one k-point, with the atoms relaxed from where r²SCAN left them after a search in PBEsol, and also from where the other hybrid did, and corrected for its size", "program": "Our DFT code, after the semilocal runs in VASP 6.6.1, with our own scripts for the search, the relaxations and the size correction", "known_error": "As it's run here, against 33 measured levels of 4d and 5d metals on a site (21 in Si or Ge), this method was 0.12 eV off on average, or 10% of the gap (32% at worst), and mostly too high, where guessing mid-gap is 26% off. Any that it didn't find in the gap (6) count as at its edge. That passed our mark. The tests of the method as it's run here weren't blind: the calculation, and our rules for which values count, were refined after results on those cases had been seen, though nothing was fitted to them."}, "values": {"stable_charges": null, "transition_levels": null}}, "DD-RSH-CAM": {"method": {"name": "DD-RSH-CAM supercell at one k-point, with the atoms relaxed from where r²SCAN left them after a search in PBEsol, and also from where the other hybrid did, and corrected for its size", "program": "Our DFT code, after the semilocal runs in VASP 6.6.1, with our own scripts for the search, the relaxations and the size correction", "known_error": "As it's run here, against 31 measured levels of 4d and 5d metals on a site (21 in Si or Ge), this method was 0.17 eV off on average, or 13% of the gap (32% at worst), and mostly too high, where guessing mid-gap is 25% off. Any that it didn't find in the gap (6) count as at its edge. That passed our mark. It gave no value for 2 more. The tests of the method as it's run here weren't blind: the calculation, and our rules for which values count, were refined after results on those cases had been seen, though nothing was fitted to them."}, "values": {"stable_charges": null, "transition_levels": null}}}, "agreement": "No functional gave this defect settled charges or levels, so there are none to compare. At a charge of +4 their spins differ, with a net moment of 0 μB in r²SCAN, 4 μB in HSE06 and 4 μB in DD-RSH-CAM.", "explaining_quantities": {"about": "These are for the first supercell, and the charges that came out stable, except those whose energy is only an estimate. Each functional relaxes from the last one's structure, and stops once it's predicted to gain under 8 meV more (16 in r²SCAN, after its first step), so distances may be a few hundredths of an Å off its own minimum, or still the last one's. One k-point can split bonds that should be equal, by as much as 6% for a soft centre in a narrow gap, and so a splitting of that size doesn't show a real distortion. A guest's move off its site may be false too. Orbitals are Kohn–Sham ones at the supercell's one k-point, which misses the band edges, and count from that functional's own valence-band top with no correction for the cell's charge, so they aren't transition levels. The nearest atoms needn't all be bonded.", "host_band_edges_on_r²SCAN's_structure_with_the_mean_potentials_aligned": {"r²SCAN": {"valence_band_top_eV": 0.0, "conduction_band_bottom_eV": 9.08}, "HSE06": {"valence_band_top_eV": -1.18, "conduction_band_bottom_eV": 9.34}}, "r²SCAN": {"moments_and_shares": "within VASP's atomic spheres", "nearest_atoms_of_the_replaced_atom_Å": {"F": [1.8, 1.8, 1.8, 1.8, 1.8, 1.8]}, "by_charge": {"+2": {"is_settled": false, "nearest_atoms_Å": {"F": [1.86, 1.86, 1.88, 1.89, 1.89, 1.89]}, "guest_off_its_site_Å": 0.01, "largest_move_of_a_host_atom_Å": 0.24, "the_cell's_moment_μB": 2, "moment_on_the_guest_μB": 1.25, "highest_filled_orbital": {"eV": 0.09, "percent_on_the_guest": 22}, "lowest_empty_orbital": {"eV": 0.42, "percent_on_the_guest": 59}}, "+1": {"is_settled": false, "nearest_atoms_Å": {"F": [1.91, 1.92, 1.92, 1.92, 1.92, 1.92]}, "guest_off_its_site_Å": 0.0, "largest_move_of_a_host_atom_Å": 0.21, "the_cell's_moment_μB": 1, "moment_on_the_guest_μB": 0.77, "highest_filled_orbital": {"eV": 0.93, "percent_on_the_guest": 66}, "lowest_empty_orbital": {"eV": 1.57, "percent_on_the_guest": 71}}, "0": {"is_settled": false, "nearest_atoms_Å": {"F": [1.97, 1.97, 1.98, 1.98, 1.98, 1.98]}, "guest_off_its_site_Å": 0.01, "largest_move_of_a_host_atom_Å": 0.24, "the_cell's_moment_μB": 0, "highest_filled_orbital": {"eV": 2.51, "percent_on_the_guest": 77}, "lowest_empty_orbital": {"eV": 5.29, "percent_on_the_guest": 74}}, "-1": {"is_settled": false, "nearest_atoms_Å": {"F": [2.02, 2.02, 2.03, 2.03, 2.18, 2.19]}, "guest_off_its_site_Å": 0.0, "largest_move_of_a_host_atom_Å": 0.47, "the_cell's_moment_μB": 1, "moment_on_the_guest_μB": 0.89, "highest_filled_orbital": {"eV": 5.73, "percent_on_the_guest": 80}, "lowest_empty_orbital": {"eV": 6.7, "percent_on_the_guest": 79}}, "-2": {"is_settled": false, "nearest_atoms_Å": {"F": [2.23, 2.23, 2.24, 2.24, 2.24, 2.24]}, "guest_off_its_site_Å": 0.0, "largest_move_of_a_host_atom_Å": 0.55, "the_cell's_moment_μB": 2, "moment_on_the_guest_μB": 1.83, "highest_filled_orbital": {"eV": 7.62, "percent_on_the_guest": 96}, "lowest_empty_orbital": {"eV": 9.93, "percent_on_the_guest": 7}}}}, "HSE06": {"moments_and_shares": "Hirshfeld's and Voronoi's, in our DFT code", "nearest_atoms_of_the_replaced_atom_Å": {"F": [1.8, 1.8, 1.8, 1.8, 1.8, 1.8]}, "by_charge": {"+2": {"is_settled": false, "nearest_atoms_Å": {"F": [1.82, 1.82, 1.85, 1.85, 1.86, 1.86]}, "guest_off_its_site_Å": 0.0, "largest_move_of_a_host_atom_Å": 0.22, "the_cell's_moment_μB": 2, "moment_on_the_guest_μB": 1.28, "highest_filled_orbital": {"eV": 0.08, "percent_on_the_guest": 0}, "lowest_empty_orbital": {"eV": 1.9, "percent_on_the_guest": 59}}, "+1": {"is_settled": false, "nearest_atoms_Å": {"F": [1.89, 1.89, 1.89, 1.89, 1.89, 1.9]}, "guest_off_its_site_Å": 0.01, "largest_move_of_a_host_atom_Å": 0.19, "the_cell's_moment_μB": 1, "moment_on_the_guest_μB": 0.75, "highest_filled_orbital": {"eV": 0.86, "percent_on_the_guest": 54}, "lowest_empty_orbital": {"eV": 3.35, "percent_on_the_guest": 68}}, "0": {"is_settled": false, "nearest_atoms_Å": {"F": [1.95, 1.95, 1.95, 1.95, 1.94, 1.95]}, "guest_off_its_site_Å": 0.0, "largest_move_of_a_host_atom_Å": 0.21, "the_cell's_moment_μB": 0, "highest_filled_orbital": {"eV": 2.54, "percent_on_the_guest": 68}, "lowest_empty_orbital": {"eV": 7.54, "percent_on_the_guest": 67}}, "-1": {"is_settled": false, "nearest_atoms_Å": {"F": [2.0, 2.0, 2.01, 2.01, 2.17, 2.17]}, "guest_off_its_site_Å": 0.0, "largest_move_of_a_host_atom_Å": 0.45, "the_cell's_moment_μB": 1, "moment_on_the_guest_μB": 0.83, "highest_filled_orbital": {"eV": 5.74, "percent_on_the_guest": 71}, "lowest_empty_orbital": {"eV": 8.99, "percent_on_the_guest": 72}}, "-2": {"is_settled": false, "nearest_atoms_Å": {"F": [2.21, 2.21, 2.21, 2.21, 2.21, 2.21]}, "guest_off_its_site_Å": 0.0, "largest_move_of_a_host_atom_Å": 0.52, "the_cell's_moment_μB": 2, "moment_on_the_guest_μB": 1.76, "highest_filled_orbital": {"eV": 7.82, "percent_on_the_guest": 87}, "lowest_empty_orbital": {"eV": 11.39, "percent_on_the_guest": 2}}}}, "DD-RSH-CAM": {"moments_and_shares": "Hirshfeld's and Voronoi's, in our DFT code", "nearest_atoms_of_the_replaced_atom_Å": {"F": [1.77, 1.77, 1.77, 1.77, 1.77, 1.77]}, "by_charge": {"+4": {"is_settled": false, "nearest_atoms_Å": {"F": [1.78, 1.78, 1.81, 1.81, 1.81, 1.82]}, "guest_off_its_site_Å": 0.01, "largest_move_of_a_host_atom_Å": 0.5, "the_cell's_moment_μB": 4, "moment_on_the_guest_μB": 1.52, "highest_filled_orbital": {"eV": 0.5, "percent_on_the_guest": 0}, "lowest_empty_orbital": {"eV": 7.16, "percent_on_the_guest": 68}}, "+2": {"is_settled": false, "nearest_atoms_Å": {"F": [1.77, 1.77, 1.81, 1.81, 1.82, 1.82]}, "guest_off_its_site_Å": 0.01, "largest_move_of_a_host_atom_Å": 0.24, "the_cell's_moment_μB": 2, "moment_on_the_guest_μB": 1.5, "highest_filled_orbital": {"eV": 0.03, "percent_on_the_guest": 0}, "lowest_empty_orbital": {"eV": 6.6, "percent_on_the_guest": 67}}, "+1": {"is_settled": false, "nearest_atoms_Å": {"F": [1.85, 1.85, 1.85, 1.85, 1.85, 1.85]}, "guest_off_its_site_Å": 0.0, "largest_move_of_a_host_atom_Å": 0.19, "the_cell's_moment_μB": 1, "moment_on_the_guest_μB": 0.84, "highest_filled_orbital": {"eV": 0.49, "percent_on_the_guest": 49}, "lowest_empty_orbital": {"eV": 8.44, "percent_on_the_guest": 74}}, "0": {"is_settled": false, "nearest_atoms_Å": {"F": [1.92, 1.92, 1.92, 1.92, 1.92, 1.92]}, "guest_off_its_site_Å": 0.0, "largest_move_of_a_host_atom_Å": 0.22, "the_cell's_moment_μB": 0, "highest_filled_orbital": {"eV": 2.37, "percent_on_the_guest": 66}, "lowest_empty_orbital": {"eV": 13.27, "percent_on_the_guest": 70}}, "-1": {"is_settled": false, "nearest_atoms_Å": {"F": [1.99, 1.99, 1.99, 2.0, 2.14, 2.15]}, "guest_off_its_site_Å": 0.0, "largest_move_of_a_host_atom_Å": 0.49, "the_cell's_moment_μB": 1, "moment_on_the_guest_μB": 0.86, "highest_filled_orbital": {"eV": 6.0, "percent_on_the_guest": 70}, "lowest_empty_orbital": {"eV": 14.92, "percent_on_the_guest": 75}}, "-2": {"is_settled": false, "nearest_atoms_Å": {"F": [2.19, 2.2, 2.2, 2.2, 2.2, 2.2]}, "guest_off_its_site_Å": 0.0, "largest_move_of_a_host_atom_Å": 0.57, "the_cell's_moment_μB": 2, "moment_on_the_guest_μB": 1.79, "highest_filled_orbital": {"eV": 8.97, "percent_on_the_guest": 87}, "lowest_empty_orbital": {"eV": 16.47, "percent_on_the_guest": 1}}, "-4": {"is_settled": false, "nearest_atoms_Å": {"F": [2.01, 2.02, 2.27, 2.3], "Al": [2.28, 2.46]}, "guest_off_its_site_Å": 0.37, "largest_move_of_a_host_atom_Å": 2.31, "the_cell's_moment_μB": 0, "highest_filled_orbital": {"eV": 7.37, "percent_on_the_guest": 45}, "lowest_empty_orbital": {"eV": 15.41, "percent_on_the_guest": 50}}}}}, "structure": {"host": {"relaxed_in": "r²SCAN", "relaxed_by": "our DFT code", "cell": {"a": 4.884, "c": 12.484}, "sites": [["Al", "6b", 0, 0, 0], ["F", "18e", 0.4135, 0, 0.25]], "starting_structure": "a measured one from the Crystallography Open Database"}, "defect_in_r²SCAN": {"supercell_vectors_Å": [[-4.884, -8.459, 0.0], [-9.768, 0.0, 0.0], [-4.884, -2.82, -8.323]], "the_16_nearest_atoms_from_the_guest_by_charge_Å": {"+2, not settled": [["F", -0.61, -1.37, -1.09], ["F", 0.61, 1.38, 1.09], ["F", 0.9, -1.23, 1.09], ["F", -0.9, 1.24, -1.1], ["F", 1.55, 0.14, -1.07], ["F", -1.55, -0.13, 1.07], ["F", 1.37, -3.1, -0.99], ["F", -2.01, -2.74, 0.98], ["F", -1.37, 3.11, 0.98], ["F", 2.01, 2.75, -0.98], ["F", 3.39, -0.36, 0.99], ["F", -3.39, 0.37, -0.99], ["Al", -2.51, -1.48, 2.15], ["Al", 2.55, -1.44, 2.15], ["Al", 2.51, 1.49, -2.16], ["Al", 0.03, -2.92, -2.16]], "+1, not settled": [["F", 1.55, 0.18, -1.1], ["F", 0.62, 1.43, 1.11], ["F", -0.63, -1.43, -1.11], ["F", -0.93, 1.25, -1.11], ["F", 0.93, -1.26, 1.11], ["F", -1.56, -0.18, 1.1], ["F", 1.39, -3.12, -1.0], ["F", 2.01, 2.77, -1.0], ["F", -1.39, 3.12, 1.0], ["F", 3.4, -0.36, 1.01], ["F", -2.02, -2.77, 1.0], ["F", -3.41, 0.36, -1.0], ["Al", 0.01, -2.88, -2.12], ["Al", 2.49, 1.45, -2.12], ["Al", 2.5, -1.43, 2.13], ["Al", -0.01, 2.88, 2.13]], "0, not settled": [["F", -1.61, -0.2, 1.12], ["F", 0.64, 1.49, 1.12], ["F", -0.97, 1.3, -1.13], ["F", -0.62, -1.49, -1.13], ["F", 0.99, -1.3, 1.12], ["F", 1.62, 0.2, -1.13], ["Al", -2.47, -1.42, 2.1], ["Al", 0.01, 2.85, 2.1], ["Al", -2.46, 1.43, -2.11], ["Al", 0.0, -2.86, -2.11], ["Al", 2.48, -1.43, 2.1], ["Al", 2.48, 1.42, -2.11], ["F", -1.4, 3.13, 1.01], ["F", -2.01, -2.78, 1.01], ["F", -3.41, 0.35, -1.02], ["F", 1.41, -3.13, -1.01]], "-1, not settled": [["F", -1.66, -0.18, 1.13], ["F", 1.66, 0.18, -1.14], ["F", 0.67, 1.53, 1.15], ["F", -0.67, -1.53, -1.15], ["F", 1.02, -1.51, 1.21], ["F", -1.02, 1.51, -1.21], ["Al", -2.46, -1.4, 2.09], ["Al", 2.46, 1.41, -2.09], ["Al", 0.02, 2.84, 2.09], ["Al", -0.01, -2.84, -2.09], ["Al", 2.46, -1.47, 2.11], ["F", 1.41, -3.11, -1.01], ["F", -1.41, 3.11, 1.0], ["Al", -2.46, 1.48, -2.11], ["F", -2.01, -2.79, 1.01], ["F", 2.01, 2.79, -1.01]], "-2, not settled": [["F", 1.88, 0.08, -1.21], ["F", 1.01, -1.58, 1.22], ["F", -1.88, -0.08, 1.22], ["F", -0.87, -1.67, -1.21], ["F", 0.87, 1.67, 1.21], ["F", -1.01, 1.59, -1.21], ["Al", 2.49, 1.39, -2.09], ["Al", -2.49, -1.38, 2.09], ["Al", -0.04, -2.85, -2.09], ["Al", -2.44, 1.46, -2.09], ["Al", 2.44, -1.46, 2.1], ["Al", 0.04, 2.85, 2.1], ["F", -2.01, -2.77, 1.01], ["F", 2.01, 2.78, -1.0], ["F", 1.4, -3.13, -1.0], ["F", -1.4, 3.14, 1.01]]}}}, "notes": {"on all the methods": ["Charges from +4 to −4 were calculated, in a supercell of 64 atoms whose images lie 9.8 Å apart. There, at one mean-value k-point, away from Γ, VASP relaxed 42 defect structures with PBEsol, and then, with r²SCAN, the best at each charge that the defect held. A relaxation stops, often at its first step in the second functional, once it is predicted to gain under 4 meV more in the first or 8 meV in the second (16 after its first step), and that gain is counted. One that runs out of steps may have up to 50 meV left. The size correction (after Kumagai and Oba) uses a static permittivity of 4.7 to 5.0 by axis.", "An electron that might trap itself beside it wasn't sought.", "Only the nearest neighbours are listed, so longer bonds may be left out.", "Every value leaves out spin–orbit coupling, which in r²SCAN hardly changes the host's gap.", "The host was relaxed with its symmetry kept. On a coarser k-mesh that both codes took, VASP's gap with the supercell's PAW files differs from our DFT code's in HSE06 by −0.041 eV (−0.4%), and in DD-RSH-CAM by −0.172 eV (−1.1%). The conduction-band bottom is set by our DFT code's gap, so depths below it from VASP's cells would change by as much against VASP's own.", "DD-RSH-CAM's share of exact exchange comes from the electronic permittivity in r²SCAN, and wasn't made self-consistent. Fitted to the screening in the random-phase approximation on r²SCAN's bands, its inverse range is 1.55 Å⁻¹.", "The search can miss a lower structure. In the quickest 59 settled defects of a random sample, twelve further random starting structures at each charge that they held lowered the least energy at some Fermi level by over 0.1 eV in 8, in r²SCAN's first supercell, and by up to 1.3 eV (26% of that gap). This record's search had no such random structures.", "To scale any error here, 0.1 eV is 0.95% of this crystal's gap in HSE06. The tests and other runs of ours that the methods' notes cite mostly used earlier builds of the programs."], "on r²SCAN": ["The band edges are HSE06's, by our DFT code, 10.5 eV apart, with the top placed by VASP. Aligned by the mean electrostatic potential, HSE06's valence-band top lies 1.18 eV below r²SCAN's, and its conduction-band bottom 0.26 eV above r²SCAN's, whose gap is 9.08 eV with the supercell's settings. Unless it is said below, a deep level stays put while those edges move, so its depth changes by that edge's shift.", "The defect's levels aren't settled, since at a charge of +3 a run didn't finish or didn't settle.", "The study goes on without counting those runs of the defect, so none of the numbers below is settled. That leaves no calculated state at a charge of +3, though one there may be stable. It may lie far lower, so any formation energy below may be far too high, and any charge beyond those that were calculated is a guess. As the Fermi level rises through the gap, the defect's charge goes from +2 to +1, then 0, then −1, then −2. (+2/+1) lies 0.78 eV above the valence-band top and 9.74 eV below the conduction-band bottom. (+1/0) lies 2.83 eV above the valence-band top and 7.68 eV below the conduction-band bottom. (0/−1) lies 7.13 eV above the valence-band top and 3.38 eV below the conduction-band bottom. (−1/−2) lies 9.46 eV above the valence-band top and 1.06 eV below the conduction-band bottom.", "At a charge of 0, it has 6 F at 1.98 Å, where Al had 6 F at 1.80 Å. At a charge of −1, with one unpaired electron and 88% of the atoms' spin on one Rh, it has 6 F at 2.02 to 2.19 Å, where Al had 6 F at 1.80 Å. At a charge of +1, with one unpaired electron and 75% of the atoms' spin on one Rh, it has 6 F at 1.92 Å, where Al had 6 F at 1.80 Å. At a charge of +2, with two unpaired electrons and 62% of the atoms' spin on one Rh, it has 6 F at 1.86 to 1.89 Å, where Al had 6 F at 1.80 Å. At a charge of −2, with two unpaired electrons and 92% of the atoms' spin on one Rh, it has 6 F at 2.24 Å, where Al had 6 F at 1.80 Å.", "Formation energy, not settled: 0.78 eV with the Fermi level in mid-gap (−2.83 eV at the valence-band top and −3.66 eV at the conduction-band bottom), under the conditions of growth that favour the defect most, with chemical potentials, counted from the elements at 0 K, of 0.00 eV for Rh and −8.24 eV for Al, in equilibrium with solid RhF₃ from the Materials Project. Where the energy is below zero, the defect would form until it had moved the Fermi level.", "At a charge of −1 the defect can capture a hole from the valence-band top, which frees 7.13 eV. Its luminescence isn't settled, since its levels aren't, so these numbers are only for information. The atoms then move, by 2.0 amu^½ Å in mass-weighted distance, and give 1.87 eV to phonons, so the emission peaks at 5.26 eV. Of that relaxation, 0.67 eV is the correction for the cell's size, mostly for the ions' polarisation beyond it. The motion and its forces are only those within the cell. By the forces that set off that motion, the phonons' mean energy is 68 meV, and so the Huang–Rhys factor is 28. That makes the band 0.84 eV wide at half its height in the cold, and 0.90 eV at 300 K. The two states' parabolas cross 3.7 eV up, which is the classical barrier to capture without light. Any error in HSE06's gap passes into these energies.", "At a charge of +4 at least one starting structure didn't settle, or moved atoms too far out for this cell, and is left out. Where Rh has a partly filled d or f shell, its levels are less sure, since r²SCAN misplaces such a shell.", "The chemical potentials rest on energies at 0 K in r²SCAN, by our DFT code, of the elements, the host and any competing phases, each relaxed within its symmetry and searched for lower magnetic states in small cells. Those phases were picked from lists of known and predicted crystals by earlier calculations and learned potentials' estimates, so one may have been missed. Unmeasured cells that seem to be only the host with a little of the guest weren't counted.", "The formation energy depends only on the difference between the two chemical potentials, and other pairs may give the same."], "on HSE06": ["The defect's levels aren't settled, since at a charge of +3 a run didn't finish or didn't settle. The study goes on without counting those runs of the defect, so none of the numbers below is settled. That leaves no calculated state at a charge of +3, though one there may be stable. It may lie far lower, so any formation energy below may be far too high, and any charge beyond those that were calculated is a guess.", "Our DFT code then relaxed the perfect cell and twelve of the defect's structures in HSE06, on the same lattice. The perfect cell's atoms moved by up to 0.01 Å, which gained 0.02 eV, and the defect's structures were given the same moves beforehand. The valence-band top and the gap of 10.54 eV are HSE06's by our DFT code for the crystal's own cell, whose atoms were relaxed likewise, but on a k-mesh and with its symmetry kept. That widened the gap by 0.03 eV.", "At each structure's end our DFT code searched for a lower electronic state, with the net spin free. The atoms were held in that search, so it can miss a state that is lower only once they have moved. For the states that count it found none more than 0.03 eV lower.", "At a charge of +4 the defect was also relaxed from the structure and spin that it has in DD-RSH-CAM, which gave the state that counts, whose gain on relaxing is from there. At a charge of −4 the defect was also relaxed from the structure and spin that it has in DD-RSH-CAM, which gave the state that counts, whose gain on relaxing is from there. At a charge of −3 the defect was also relaxed from the structure and spin that it has in DD-RSH-CAM, which gave the state that counts, whose gain on relaxing is from there.", "As the Fermi level rises through the gap, the defect's charge goes from +2 to +1, then 0, then −1, then −2. (+2/+1) lies 0.28 eV above the valence-band top and 10.26 eV below the conduction-band bottom. (+1/0) lies 2.53 eV above the valence-band top and 8.01 eV below the conduction-band bottom. (0/−1) lies 6.96 eV above the valence-band top and 3.59 eV below the conduction-band bottom. (−1/−2) lies 9.39 eV above the valence-band top and 1.16 eV below the conduction-band bottom.", "Counting from the valence-band top, the study from r²SCAN's energies, in HSE06's gap of 10.52 eV on r²SCAN's structure, has (+2/+1) at 0.78 eV; (+1/0) at 2.83 eV; (0/−1) at 7.13 eV; (−1/−2) at 9.46 eV.", "At a charge of 0, it has 6 F at 1.95 Å, where Al had 6 F at 1.80 Å. At a charge of +1, with one unpaired electron and 75% of the atoms' spin on one Rh, it has 6 F at 1.89 Å, where Al had 6 F at 1.80 Å. At a charge of −1, with one unpaired electron and 84% of the atoms' spin on one Rh, it has 6 F at 2.00 to 2.17 Å, where Al had 6 F at 1.80 Å. At a charge of +2, with two unpaired electrons and 64% of the atoms' spin on one Rh, it has 6 F at 1.82 to 1.86 Å, where Al had 6 F at 1.80 Å. At a charge of −2, with two unpaired electrons and 88% of the atoms' spin on one Rh, it has 6 F at 2.21 Å, where Al had 6 F at 1.80 Å.", "The defect's own relaxation in HSE06 gained 0.49 eV at +4, 0.11 eV at +2, 0.05 eV at +1, 0.06 eV at 0, 0.01 eV at −1, 0.02 eV at −2, 0.36 eV at −3 and 0.60 eV at −4.", "At a charge of −1 the defect can capture a hole from the valence-band top, which frees 6.96 eV. Its luminescence isn't settled, since its levels aren't, so these numbers are only for information. The atoms then move, by 2.1 amu^½ Å in mass-weighted distance, and give 1.93 eV to phonons, so the emission peaks at 5.03 eV. Of that relaxation, 0.68 eV is the correction for the cell's size, mostly for the ions' polarisation beyond it. The motion and its forces are only those within the cell. By the forces that set off that motion, the phonons' mean energy is 69 meV, and so the Huang–Rhys factor is 28. That makes the band 0.86 eV wide at half its height in the cold, and 0.92 eV at 300 K. The two states' parabolas cross 3.3 eV up, which is the classical barrier to capture without light. Any error in HSE06's gap passes into these energies.", "At a charge of +4 at least one starting structure didn't settle, or moved atoms too far out for this cell, and is left out. Where Rh has a partly filled d or f shell, its levels are less sure, since its starting structures and spins come from semilocal functionals, and a hybrid too can misplace such a shell. That near the valence-band top, and at so high a charge, (+2/+1) may not lie in the gap at all, given the error of the correction for the cell's size."], "on DD-RSH-CAM": ["The defect's levels aren't settled, since at a charge of +3 a run didn't finish or didn't settle. The study goes on without counting those runs of the defect, so none of the numbers below is settled. That leaves no calculated state at a charge of +3, though one there may be stable. It may lie far lower, so any formation energy below may be far too high, and any charge beyond those that were calculated is a guess.", "Our DFT code then relaxed the perfect cell and ten of the defect's structures in DD-RSH-CAM, on the same lattice. The perfect cell's atoms moved by up to 0.14 Å, which gained 0.98 eV, and the defect's structures were given the same moves beforehand. The valence-band top and the gap of 15.53 eV are DD-RSH-CAM's by our DFT code for the crystal's own cell, whose atoms were relaxed likewise, but on a k-mesh and with its symmetry kept. That widened the gap by 0.12 eV. DD-RSH-CAM's share of exact exchange falls from 100% at short range to 51% at long range, which is the inverse of the crystal's electronic permittivity, and is half way between at 0.3 Å.", "At each structure's end our DFT code searched for a lower electronic state, with the net spin free. The atoms were held in that search, so it can miss a state that is lower only once they have moved. At a charge of +4 the state that counts is that search's, with four unpaired electrons, and lies 5.96 eV below the state with no net spin from which the search began, which is part of its gain on relaxing.", "At a charge of −3 the defect was also relaxed from the structure and spin that it has in HSE06, which gave no clearly lower state that it holds tightly.", "As the Fermi level rises through the gap, the defect's charge goes from +4 to +2, then +1, then 0, then −1, then −2, then −4. (+4/+2) isn't settled: at a charge of +3, a state that holds its electron may be missing. Whatever that state's energy, the charges +4 and +2 cross 2.05 eV above the valence-band top and 13.47 eV below the conduction-band bottom. The charge of +2 may not be stable at all, since the state at a charge of +3 may lie lower. (+2/+1) lies 2.24 eV above the valence-band top and 13.29 eV below the conduction-band bottom. (+1/0) lies 4.91 eV above the valence-band top and 10.61 eV below the conduction-band bottom. (0/−1) lies 9.98 eV above the valence-band top and 5.55 eV below the conduction-band bottom. (−1/−2) lies 12.88 eV above the valence-band top and 2.65 eV below the conduction-band bottom. (−2/−4) lies 15.00 eV above the valence-band top and 0.52 eV below the conduction-band bottom. It takes more than one electron at once, but there the charge −3 lies 0.05 eV higher, so near that a negative U isn't shown.", "Counting from the valence-band top, the study from r²SCAN's energies, in HSE06's gap of 10.5 eV, has (+2/+1) at 0.78 eV; (+1/0) at 2.83 eV; (0/−1) at 7.13 eV; (−1/−2) at 9.46 eV. That puts (+2/+1) 9.74 eV, (+1/0) 7.68 eV, (0/−1) 3.38 eV and (−1/−2) 1.06 eV below HSE06's conduction-band bottom.", "At a charge of 0, it has 6 F at 1.92 Å, where Al had 6 F at 1.77 Å. At a charge of +1, with one unpaired electron and 84% of the atoms' spin on one Rh, it has 6 F at 1.85 Å, where Al had 6 F at 1.77 Å. At a charge of −1, with one unpaired electron and 86% of the atoms' spin on one Rh, it has 6 F at 1.99 to 2.15 Å, where Al had 6 F at 1.77 Å. At a charge of +2, with two unpaired electrons and 75% of the atoms' spin on one Rh, it has 6 F at 1.77 to 1.82 Å, where Al had 6 F at 1.77 Å. At a charge of −2, with two unpaired electrons and 90% of the atoms' spin on one Rh, it has 6 F at 2.20 Å, where Al had 6 F at 1.77 Å.", "The defect's own relaxation in DD-RSH-CAM gained 6.21 eV at +4, 0.24 eV at +2, 0.09 eV at +1, 0.07 eV at 0, 0.09 eV at −1, 0.25 eV at −2, 0.39 eV at −3 and 0.79 eV at −4.", "At a charge of −1 the defect can capture a hole from the valence-band top, which frees 9.98 eV. Its luminescence isn't settled, since its levels aren't, so these numbers are only for information. The atoms then move, by 2.4 amu^½ Å in mass-weighted distance, and give 2.26 eV to phonons, so the emission peaks at 7.72 eV. Of that relaxation, 0.71 eV is the correction for the cell's size, mostly for the ions' polarisation beyond it. The motion and its forces are only those within the cell. By the forces that set off that motion, the phonons' mean energy is 75 meV, and so the Huang–Rhys factor is 30. That makes the band 0.97 eV wide at half its height in the cold, and 1.02 eV at 300 K. The two states' parabolas cross 6.6 eV up, which is the classical barrier to capture without light. Any error in DD-RSH-CAM's gap passes into these energies.", "At a charge of +4 at least one starting structure didn't settle, or moved atoms too far out for this cell, and is left out. Where Rh has a partly filled d or f shell, its levels are less sure, since its starting structures and spins come from semilocal functionals, and a hybrid too can misplace such a shell.", "No charge more positive than +4 was calculated, though it may reach one, so a level may be missing, and the formation energy too high."]}, "run_times": ["HSE06 single point, with a search for lower states, in our DFT code, 2 runs (64 atoms): 109 to 224 s each on 8 vCPUs (AMD EPYC, Intel Xeon).", "HSE06 relaxation, with a search for lower states, in our DFT code, 14 runs (64 atoms): 71 to 3,489 s each on 8 vCPUs (AMD EPYC, Intel Xeon).", "HSE06 band edges of the host in our DFT code (8 atoms): 6 s on 16 vCPUs (AMD EPYC).", "HSE06 relaxation of the host's own cell in our DFT code (8 atoms): 19 s on 8 vCPUs (AMD EPYC).", "HSE06 band edges of the host in our DFT code (8 atoms): 10 s on 8 vCPUs (AMD EPYC).", "DD-RSH-CAM single point, with a search for lower states, in our DFT code, 2 runs (64 atoms): 190 to 386 s each on 8 vCPUs (AMD EPYC, Intel Xeon).", "DD-RSH-CAM relaxation, with a search for lower states, in our DFT code, 12 runs (64 atoms): 182 to 6,318 s each on 8 vCPUs (AMD EPYC, Intel Xeon).", "DD-RSH-CAM band edges of the host in our DFT code (8 atoms): 11 s on 16 vCPUs (AMD EPYC).", "DD-RSH-CAM relaxation of the host's own cell in our DFT code (8 atoms): 32 s on 8 vCPUs (AMD EPYC).", "DD-RSH-CAM band edges of the host in our DFT code (8 atoms): 18 s on 8 vCPUs (AMD EPYC)."]}